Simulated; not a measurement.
{"step": "CH3CH2OH* → CH2CH2OH* + H*", "covered_by": "cod*, 2 in the cell, or 1.3 a nm²", "abbreviations": {"cod": "1,5-cyclooctadiene, C8H12"}, "face": "Ru(0001)", "about": "Part of a network of reactions for the thermal atomic layer deposition of Ru on itself. The slab was cut from the crystal at rev-vdW-DF2's lattice (a = 2.711, c = 4.276 Å), and is 6.4 Å thick, with its lowest 50% of atoms held. In rev-vdW-DF2's tests of this slab with Cl, CO and an adatom, a finer k-mesh than the energies' moved an energy of adsorption by up to 0.01 eV (0.5%), a wider cell (where the site was the same) by 0.01 eV (0.6%), and more held layers by 0.07 eV (3.3%), where the percentages are of those energies' mean size.", "method": "Plane-wave PAW DFT in our DFT code. rev-vdW-DF2 made the structures and vibrations, from starts that learned potentials proposed, and r²SCAN+rVV10, optB88-vdW and RPBE are single points on those structures. optB88-vdW is close kin to rev-vdW-DF2, so their agreement shows little. RPBE has no dispersion, so it binds large fragments too weakly, to the slab and to each other. A star marks what is adsorbed. Energies are electronic, with no zero-point energy unless they say so. PET-MAD ran with D3 dispersion. The slab is Ru100, with its lowest 50 atoms held, in a cell of 1.59 nm² by 25 Å, with a dipole correction. Its k-mesh is 2×2 shifted for structures and 3×3 shifted for energies, which are extrapolated from a Gaussian smearing of 0.2 eV. Each energy had a search for lower electronic states. rev-vdW-DF2's also tested for a magnet, and the other methods have spin only where it found one. In a bond or a structure the slab's atoms are marked (s) and the layer's (l), and z is from the slab's highest atom under the layer alone. Atoms count as bonded within 1.22 times the sum of their covalent radii plus 0.1 Å, and hollows of different stacking aren't told apart. Wavenumbers are with the slab held still, so by the reduced mass the stretch of a bond to one of its atoms is too low, by up to about half where that atom is much the lighter. The layer is held still too, so the stretch of a heavy atom's bond to one of its light atoms can be several times too low. The layer's copies are spectators, and whatever the equation names is added to them. Every structure has that same count, which stay whole on the slab but are arranged anew, and its energy is taken against the layer alone, as its own search arranged it, which needn't be the lowest way. What is added can squeeze the spectators into the rest of a small cell, which can cost more than on a wide face at this coverage. Only a metal atom that is added, bare or in a complex, may bond to spectators, and not if one of its ligands is their like. Any other bond to one counts as another species, and so as another step. Whether such a layer would form, or last at a process's temperature, isn't tested here. Each reactant and product is at its lowest found, in a cell of its own with the whole layer.", "the_layer_alone_in_rev-vdW-DF2": {"copies_by_their_bonds": {"C to 2 Ru (×4); H to 1 Ru (×4)": 1, "C to 1 Ru (×4); H to 1 Ru (×2)": 1}}, "search": "The learned potential PET-MAD began 18 scans and 40 guesses with the bonds half made, tried tops in 64 further arrangements of the spectators, and refined the lowest. DFT tried 3 of its lowest paths, and a lower one may exist. Moves between sites, of the spectators too, are taken to be faster than the step.", "known_errors": ["Against 15 barriers of small molecules on Ru, Rh, Ir and NiAl, derived from measurements (three are those of functionals that match molecular beams, one of them RPBE), the mean absolute error was 0.41 eV (46% of the mean size) in rev-vdW-DF2, 0.50 (55%) in r²SCAN+rVV10, 0.35 (39%) in optB88-vdW and 0.16 (18%) in RPBE. On average rev-vdW-DF2 put the 7 from the gas 0.56 eV (77%) too low, the 5 splittings on the surface 0.29 eV (31%) too low and the 3 recombinations 0.28 eV (22%) too high. In rev-vdW-DF2, 29 differences between them of over 0.2 eV (0.87 on average) were 58% off, and 86% had the right sign. So rev-vdW-DF2 missed our pass mark (0.2 eV and 25%, with differences under 50% off and 85% right in sign). RPBE met it. Trends between faces are barely tested. No measured case had a halogen, a precursor or a large ligand, or was on Mo or a silicide.", "That check is of clean faces. Among spectators only two values were checked, water's binding among O on Ru and CO's barrier to burning among O on Rh (with 0.44 of a layer, against the measured 0.5), and the mean absolute error was 0.18 eV (20% of the mean size) in rev-vdW-DF2, 0.33 (37%) in r²SCAN+rVV10, 0.18 (21%) in optB88-vdW and 0.27 (30%) in RPBE. These are too few for a pass.", "A lower arrangement may exist. A fragment that is no step's reactant has seldom had such a start.", "Of 161 random states and tops on covered faces, a search twice as long from another seed found one lower by over 0.1 eV for 29 (18%), by 1.12 eV at most, and only a higher one for 25. It found one for 1 of the 2 that had none.", "In 14 random cases with no spin in the narrower cells, VASP's r²SCAN+rVV10 gave the saddles' heights over their two ends within 0.008 eV of this program's on average (1.0% of their mean size), and 0.04 eV at worst."], "outcome": "The top is a saddle that was converged on DFT's forces, with a negative curvature along its mode. DFT relaxations from its two sides gave the structures before and after it. Those could stop at 0.05 eV/Å, so either may be a shelf and no true minimum.", "top_above_the_reactants_eV": {"covered": {"rev-vdW-DF2": 0.66, "r²SCAN+rVV10": 0.63, "optB88-vdW": 0.85, "RPBE": 0.94, "range": "0.31 eV, 40% of their mean size (0.22 eV without RPBE)"}, "clean": {"rev-vdW-DF2": 0.59, "r²SCAN+rVV10": 0.56, "optB88-vdW": 0.7, "RPBE": 0.87}}, "top_above_the_free_molecule_eV": {"covered": {"rev-vdW-DF2": -0.03, "r²SCAN+rVV10": -0.18, "optB88-vdW": 0.08, "RPBE": 1.11, "range": "1.29 eV, 369% of their mean size (0.26 eV without RPBE)", "signs": "differ"}, "clean": {"rev-vdW-DF2": -0.24, "r²SCAN+rVV10": -0.45, "optB88-vdW": -0.17, "RPBE": 0.84}}, "top_above_the_products_eV": {"covered": {"rev-vdW-DF2": 0.82, "r²SCAN+rVV10": 0.93, "optB88-vdW": 0.86, "RPBE": 0.72, "range": "0.21 eV, 25% of their mean size (0.11 eV without RPBE)"}, "clean": {"rev-vdW-DF2": 0.85, "r²SCAN+rVV10": 0.95, "optB88-vdW": 0.81, "RPBE": 0.74}}, "reaction_energy_eV": {"covered": {"rev-vdW-DF2": -0.17, "r²SCAN+rVV10": -0.3, "optB88-vdW": 0.0, "RPBE": 0.22, "range": "0.52 eV, 301% of their mean size (0.30 eV without RPBE)", "signs": "differ, but only by RPBE's"}, "clean": {"rev-vdW-DF2": -0.26, "r²SCAN+rVV10": -0.38, "optB88-vdW": -0.11, "RPBE": 0.13}}, "rise_of_the_top_from_the_clean_face_eV": {"rev-vdW-DF2": 0.22, "r²SCAN+rVV10": 0.27, "optB88-vdW": 0.25, "RPBE": 0.27, "range": "0.05 eV, 20% of their mean size (0.05 eV without RPBE)", "signs": "agree"}, "rates": {"about": "By transition-state theory, at kT/h over the highest in free energy of the top and the two sides, with no tunnelling, diffusion or count of equivalent paths. Where two fragments meet, a constant is per site, and is to be multiplied by both coverages. The adsorbate's atoms vibrate harmonically on a rigid slab, with imaginary modes and those under 50 cm⁻¹ raised to that, which understates the entropy of what is loosely bound. They leave out the layer's own vibrations and the entropy of its arrangements.", "°C": [200, 300, 400], "forward": {"rev-vdW-DF2_zero_point_change_to_the_top_eV": -0.16, "rev-vdW-DF2_prefactor_over_the_top_at_300_°C_per_s": "6.2e+11", "log10_rate_constant_per_s": {"rev-vdW-DF2": [6.5, 7.4, 8.1], "r²SCAN+rVV10": [6.7, 7.6, 8.3], "optB88-vdW": [4.4, 5.7, 6.6], "RPBE": [3.5, 5.0, 6.0], "range": [3.2, 2.6, 2.3], "range_without_RPBE": [2.3, 1.9, 1.7]}}, "backward": {"rev-vdW-DF2_zero_point_change_to_the_top_eV": 0.0, "rev-vdW-DF2_prefactor_over_the_top_at_300_°C_per_s": "2.2e+13", "log10_rate_constant_per_s": {"rev-vdW-DF2": [4.5, 6.1, 7.2], "r²SCAN+rVV10": [3.3, 5.1, 6.4], "optB88-vdW": [4.1, 5.8, 7.0], "RPBE": [5.6, 7.0, 8.0], "range": [2.3, 1.9, 1.6], "range_without_RPBE": [1.2, 1.0, 0.8]}}, "from_the_gas": {"about": "Of an ideal gas that is trapped at every collision, and then either leaves or takes this step, on 15 sites a nm². It assumes a free way to where the path begins, which may be a ready hole in the layer, so the real chance may be orders of magnitude lower.", "collisions_per_site_and_s_at_10_Pa": [12000.0, 11000.0, 10000.0], "log10_chance_per_collision_if_the_way_in_is_free": {"rev-vdW-DF2": [-3.1, -3.2, -3.3], "r²SCAN+rVV10": [-1.5, -1.9, -2.2], "optB88-vdW": [-4.2, -4.2, -4.1], "RPBE": [-15.2, -13.3, -11.8], "range": [13.7, 11.4, 9.6], "range_without_RPBE": [2.7, 2.3, 1.9]}}}, "in_rev-vdW-DF2": {"apart": {"CH3CH2OH*": "no bond to the slab", "CH2CH2OH*": "C to 2 Ru; H to 1 Ru; O to 1 Ru", "H*": "H to 3 Ru"}, "along_the_path": {"before": {"eV_against_the_top_on_the_structures_mesh": -0.59, "parting_C1–H4_Å": 1.11, "bonded": "O to 1 Ru"}, "top": {"eV_against_the_top_on_the_structures_mesh": 0.0, "parting_C1–H4_Å": 1.51, "bonded": "C to 1 Ru; H to 1 Ru; O to 1 Ru"}, "after": {"eV_against_the_top_on_the_structures_mesh": -0.78, "parting_C1–H4_Å": 2.88, "bonded": "C to 2 Ru; H to 1 Ru; H to 3 Ru; O to 1 Ru"}}, "at_the_top": {"bonds_to_the_slab_Å": {"C1–Ru(s)": [2.31], "H4–Ru(s)": [1.7], "O8–Ru(s)": [2.28]}, "own_bonds_Å": {"C1–H2": 1.1, "C1–H3": 1.1, "C1–C5": 1.51, "C5–H6": 1.11, "C5–H7": 1.11, "C5–O8": 1.45, "O8–H9": 0.98}, "bader_charge_e": -0.2, "bader_charges_e": {"C1": -0.16, "H2": 0.01, "H3": 0.03, "H4": -0.03, "C5": 0.45, "H6": 0.02, "H7": 0.0, "O8": -1.06, "H9": 0.54}, "work_function_eV": {"the_layer_alone": 3.68, "with_it": 3.38}, "wavenumbers_cm-1": "959i 93 100 129 179 257 314 365 464 532 714 869 901 1022 1032 1133 1199 1282 1337 1379 1417 1730 2879 2912 2924 2957 3425", "to_the_nearest_spectators_Å": ["O8–H(l) 2.54", "H6–H(l) 2.91"], "structure_Å": "C1 0.00 0.00 1.90; H2 -0.77 0.48 2.53; H3 0.89 0.64 1.98; H4 -1.12 0.01 0.89; C5 0.25 -1.39 2.43; H6 -0.62 -2.05 2.23; H7 0.44 -1.38 3.52; O8 1.37 -2.07 1.80; H9 2.17 -1.49 1.84; Ru(s) -0.03 0.09 -0.41; Ru(s) 1.33 -2.27 -0.47; H(l) 1.35 -4.32 2.97; H(l) -3.18 -3.22 2.92"}}, "notes": ["CH3CH2OH* is bound differently on the clean face (O to 1 Ru), so the two faces' values are of unlike states.", "Some of the clean face's values are from a cell of another width.", "In RPBE the reactant lies above the free molecule at this structure, so barriers and rates from that state mean little there."], "doubts": ["The barrier to getting through the layer from the gas has no estimate here, and may be what limits this step."], "run_times": ["a search for a fragment's layers with the learned potential PET-MAD (260 atoms): 7,534 s on 16 vCPUs (AMD EPYC).", "anneals by molecular dynamics, and relaxations with a learned potential, and not DFT (140 atoms): 61 s on one shared H100.", "relaxations with a learned potential, and not DFT (140 atoms): 1 s on one shared H100.", "rev-vdW-DF2 relaxation of a slab in our DFT code, 5 runs (140 atoms): 157 to 499 s each on 16 vCPUs (AMD EPYC).", "rev-vdW-DF2 single point on a slab in our DFT code, with a search for lower electronic states, 3 runs (140 to 149 atoms): 154 to 1,228 s each on 16 vCPUs (AMD EPYC, Intel Xeon).", "a search for a fragment's poses with the learned potential PET-MAD (109 atoms): 677 s on 16 vCPUs (AMD EPYC).", "a search for a step's saddles with the learned potential PET-MAD, 2 runs (109 to 149 atoms): 1,042 to 1,045 s each on 16 vCPUs (AMD EPYC, Intel Xeon).", "a search for a fragment's poses among spectators with the learned potential PET-MAD (149 atoms): 828 s on 16 vCPUs (Intel Xeon).", "rev-vdW-DF2 search for a saddle and its ends in our DFT code, with the learned potential PET-MAD choosing the steps (149 atoms): 1,961 s on 16 vCPUs (AMD EPYC).", "r²SCAN+rVV10 single point on a slab in our DFT code, with a search for lower electronic states, 2 runs (140 to 149 atoms): 581 to 619 s each on 16 vCPUs (AMD EPYC, Intel Xeon).", "optB88-vdW single point on a slab in our DFT code, with a search for lower electronic states, 2 runs (140 to 149 atoms): 165 to 204 s each on 16 vCPUs (AMD EPYC, Intel Xeon).", "RPBE single point on a slab in our DFT code, with a search for lower electronic states, 2 runs (140 to 149 atoms): 106 to 253 s each on 16 vCPUs (AMD EPYC, Intel Xeon).", "rev-vdW-DF2 force constants of an adsorbate by finite differences in our DFT code, 2 runs (149 atoms): 2,040 to 2,833 s each on 16 vCPUs (Intel Xeon)."]}